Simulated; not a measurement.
{"formula": "Ag5Au3S4", "space_group": "P1", "property": "band gap", "method": {"name": "HSE06, without phonons or spin–orbit coupling, but for the values that name the coupling", "program": "dft", "known_error": "In our tests on 80 compounds of Cu or Ag, HSE06 missed the measured gap by 0.35 eV on average, and was usually too narrow."}, "notes": ["HSE06's band edges were sought on its k-mesh, at points where the ground state's bands lie at or near their edges, and where its own levels pointed to a narrower gap. So a place that symmetry doesn't fix is usually taken from those bands, and is only rough.", "The change that spin–orbit coupling makes to the gap is from HSE06 made self-consistent with it.", "Coordinates of k are in the reciprocal axes of the conventional cell."], "caution": "The crystal's structure or ground state is in some doubt; see the notes after the results.", "structure": {"cell": {"a": 4.853, "b": 5.395, "c": 10.101, "alpha": 93.04, "beta": 107.06, "gamma": 93.33}, "sites": [["Ag", "1a", 0, 0, 0], ["Ag", "1a", 0.1935, 0.257, 0.6865], ["Ag", "1a", 0.4726, 0.3396, 0.3743], ["Ag", "1a", 0.6096, -0.0032, 0.1691], ["Ag", "1a", 0.731, 0.4851, 0.0319], ["Au", "1a", 0.163, 0.7879, 0.2746], ["Au", "1a", 0.5572, 0.7282, 0.7748], ["Au", "1a", 0.8606, 0.765, 0.5306], ["S", "1a", 0.2845, 0.4856, 0.1308], ["S", "1a", 0.4328, 0.046, 0.9049], ["S", "1a", 0.7073, 0.4352, 0.639], ["S", "1a", 0.989, 0.0786, 0.4055]], "relaxed_in": "r²SCAN", "starting_structure": "a calculated one from the Alexandria database"}, "values": {"band_gap_eV": 1.38, "gap_type": "indirect", "valence_top_at": "zone-boundary point k = (0.5, 0, −0.5)", "conduction_bottom_at": "near k = (0.03, 0.1, −0.1)", "least_direct_gap_eV": 1.71, "least_direct_gap_at": "zone-boundary point k = (0.5, 0, −0.5)", "band_gap_with_spin_orbit_eV": 1.35, "least_direct_gap_with_spin_orbit_eV": 1.64}, "ground_state": {"method": "r²SCAN", "program": "dft", "energy_above_hull_meV_per_atom": 28, "band_gap_eV": 0.84, "band_gap_with_spin_orbit_eV": 0.81, "magnetic_order": "none"}, "notes_on_the_results": {"notes": ["The remaining notes are on the crystal's structure and ground state.", "The crystal's relaxation moved far from the starting structure."]}, "run_times": {"this_property": ["HSE06 single point with band energies, 2 runs (12 atoms): 16 s (18 k-points, bands at 1 k-point) and 58 s (72 k-points, bands at 5 k-points) on 16 vCPUs (AMD EPYC).", "HSE06+SOC single point with band energies (12 atoms, 18 k-points, bands at 1 k-point): 74 s on 32 vCPUs (AMD EPYC).", "Together these used 59 vCPU-minutes."]}}